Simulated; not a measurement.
{"formula": "Rb6Si2O7", "space_group": "P2_1/c", "property": "electric field gradients and quadrupole couplings", "method": {"name": "r²SCAN", "program": "dft", "known_error": "In our tests on 74 crystals, 83 quadrupole couplings of various elements lay typically 10% from the measured ones, and within 25% four times in five, though small ones can be far off."}, "notes": ["The gradients are for atoms at rest. Vzz is the tensor's principal value of largest size. A coupling is the size of eQVzz/h, for the isotope's tabulated quadrupole moment Q (Stone, IAEA, INDC(NDS)-0833, 2021). A site's number counts its element's sites in the structure's order.", "The remaining notes are on the crystal's structure and ground state.", "The gap in r²SCAN is typically 20 to 30% too narrow, by our tests."], "caution": "Some of these results are doubtful; see the notes after them.", "structure": {"cell": {"a": 6.755, "b": 9.21, "c": 11.32, "beta": 125.57}, "sites": [["Rb", "4e", 0.1089, 0.2226, 0.2239], ["Rb", "4e", 0.293, 0.5257, 0.0458], ["Rb", "4e", 0.4801, 0.1477, 0.0915], ["Si", "4e", 0.1666, 0.6316, 0.6234], ["O", "2a", 0, 0, 0], ["O", "4e", 0.0039, 0.2234, 0.4346], ["O", "4e", 0.2296, 0.5779, 0.7789], ["O", "4e", 0.4116, 0.6555, 0.6288]], "relaxed_in": "r²SCAN", "starting_structure": "a measured one from the Crystallography Open Database"}, "values": {"sites": {"Rb1": {"Vzz_1e21_V_per_m2": -5.06, "asymmetry": 0.84, "Vzz_axis": "at 63° to its shortest bond (to O)", "isotope": "87Rb", "quadrupole_coupling_size_MHz": 16.3, "highest_NQR_line_MHz": 9.08}, "Rb2": {"Vzz_1e21_V_per_m2": 3.91, "asymmetry": 0.89, "Vzz_axis": "at 76° to its shortest bond (to O)", "isotope": "87Rb", "quadrupole_coupling_size_MHz": 12.6, "highest_NQR_line_MHz": 7.09}, "Rb3": {"Vzz_1e21_V_per_m2": -5.29, "asymmetry": 0.53, "Vzz_axis": "at 78° to its shortest bond (to O)", "isotope": "87Rb", "quadrupole_coupling_size_MHz": 17.1, "highest_NQR_line_MHz": 8.93}, "Si": {"Vzz_1e21_V_per_m2": 3.89, "asymmetry": 0.05}, "O1": {"Vzz_1e21_V_per_m2": 8.97, "asymmetry": 0.07, "isotope": "17O", "quadrupole_coupling_size_MHz": 5.55, "highest_NQR_line_MHz": 1.66}, "O2": {"Vzz_1e21_V_per_m2": 3.9, "asymmetry": 0.39, "isotope": "17O", "quadrupole_coupling_size_MHz": 2.42, "highest_NQR_line_MHz": 0.704}, "O3": {"Vzz_1e21_V_per_m2": 4.04, "asymmetry": 0.19, "isotope": "17O", "quadrupole_coupling_size_MHz": 2.5, "highest_NQR_line_MHz": 0.744}, "O4": {"Vzz_1e21_V_per_m2": 3.77, "asymmetry": 0.13, "isotope": "17O", "quadrupole_coupling_size_MHz": 2.34, "highest_NQR_line_MHz": 0.698}}}, "ground_state": {"method": "r²SCAN", "program": "dft", "energy_above_hull_meV_per_atom": 0, "magnetic_order": "none"}, "notes_on_the_results": {"notes": ["Where the asymmetry is near 1, Vzz's sign and axis say little."]}, "run_times": {"this_property": ["r²SCAN single point with electric field gradients (30 atoms, 72 k-points): 14 s on 16 vCPUs (AMD EPYC)."]}}